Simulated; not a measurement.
{"formula": "BiCr2SbO8", "space_group": "Cmmm", "property": "electronic permittivity and Born charges", "method": {"name": "HSE06 perturbation theory, with the ions held, on the structure from r²SCAN+U (U = 1 eV on Cr), in its magnetic order and averaged over that order's domains", "program": "dft", "known_error": "In our tests of HSE06 on 15 magnetic insulators, beside four in which it gave no value or didn't finish, the electronic permittivity was typically 6% from the measured one, and no crystal's mean error was much over 10%, except in two compounds of Eu, whose values were 20 and 51% too high."}, "notes": ["The indices and the reflectance, at normal incidence, hold well below the gap and above the vibrations, and the polarisability is by Clausius and Mossotti's relation. A single permittivity is a mean over directions, and the single index and the reflectance follow from the mean electronic permittivity. The principal indices are listed lowest first, and the birefringence is their spread.", "Tensors have x along a and y in the plane of a and b, and a Born tensor is that of the atom at its site's listed position, with a row for each direction of the field. An element's sites are numbered in the structure's order.", "The structure's stability wasn't tested in HSE06.", "The values leave out spin–orbit coupling.", "The remaining notes are on the crystal's structure and ground state.", "In our tests on oxides, the gap in r²SCAN with a U missed measured ones by 0.5 eV on average, and was about as often too wide as too narrow.", "r²SCAN+U can choose the wrong magnetic order, or give one to a crystal that really has none."], "caution": "Some of these results are doubtful; see the notes after them.", "structure": {"cell": {"a": 6.468, "b": 6.606, "c": 6.329}, "sites": [["Bi", "2a", 0, 0, 0], ["Cr", "4l", 0, 0.5, 0.2571], ["Sb", "2d", 0, 0, 0.5], ["O", "4g", 0.3175, 0, 0], ["O", "4h", 0.305, 0, 0.5], ["O", "8n", 0, 0.1995, 0.2634]], "relaxed_in": "r²SCAN+U (U = 1 eV on Cr)", "starting_structure": "a calculated one from the Alexandria database"}, "values": {"electronic_permittivity": 5.08, "refractive_index": 2.25, "principal_refractive_indices": [2.121, 2.316, 2.316], "birefringence": 0.196, "reflectance_below_the_gap": 0.148, "electronic_polarisability_Å3_per_formula_unit": 18.6, "electronic_permittivity_tensor": [[5.37, 0, 0], [0, 4.5, 0], [0, 0, 5.37]], "born_charges_e": [{"site": "Bi", "mean": 5.03, "tensor": [[5.14, 0, 0], [0, 4.42, 0], [0, 0, 5.54]]}, {"site": "Cr", "mean": 3.46, "tensor": [[2.58, 0, 0], [0, 3.86, 0], [0, 0, 3.94]]}, {"site": "Sb", "mean": 5.16, "tensor": [[5.52, 0, 0], [0, 4.01, 0], [0, 0, 5.94]]}, {"site": "O1", "mean": -2.03, "tensor": [[-2.54, 0, 0], [0, -1.16, 0], [0, 0, -2.38]]}, {"site": "O2", "mean": -2.2, "tensor": [[-2.82, 0, 0], [0, -1.17, 0], [0, 0, -2.59]]}, {"site": "O3", "mean": -2.17, "tensor": [[-1.27, 0, 0], [0, -2.88, 0], [0, 0.13, -2.35]]}]}, "ground_state": {"method": "r²SCAN+U", "program": "dft", "energy_above_hull_meV_per_atom": 77, "magnetic_order": "antiferromagnetic"}, "notes_on_the_results": {"notes": ["Where the gap without exact exchange is narrow or closed, as it is here, HSE06's electronic permittivity can be far off. In our test on PbS, as HSE06 relaxed it, it was 24% too low."]}, "run_times": {"this_property": ["HSE06 single point (24 atoms, 32 k-points, spin-polarised): 72 s on 16 vCPUs (Intel Xeon).", "HSE06 DFPT permittivity and Born charges with their ground state (24 atoms, 32 k-points, spin-polarised): 65 min on 32 vCPUs (Intel Xeon).", "Together these used 35 vCPU-hours."]}}